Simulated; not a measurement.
{"formula": "Na2AgNiBr6", "space_group": "P1", "property": "relaxed structure and formation energy", "method": {"name": "r²SCAN+U+rVV10 (U = 2.4 eV on Ni)", "program": "dft", "known_error": "On oxides and halides with a U in our tests, it missed measured formation enthalpies by 0.03 eV per atom and volumes by 2% on average. Its competing phases and elements may have used any of our builds. Put on one zero, their energies agreed within 0.13 meV per atom in nine of ten, but about one magnetic run in fifty ended in another state."}, "notes": ["A learned potential took the relaxation's first steps, and DFT finished it. No distortion of lower symmetry was looked for, except any that an order of spins or orbitals brings, so the crystal may be unstable against one.", "The hull is built from a list of measured and predicted phases of these elements, in the same method. Most of those were relaxed by a learned potential and then loosely by DFT, which in a few left the potential's cell as it was.", "The energies of the metals with a U, and of O₂, F₂ and Cl₂, each have a shift that is fitted to measured formation enthalpies.", "A label such as Na1 counts that element's sites, in the structure's order.", "The formation energy is relative to bcc Na, fcc Ag, Ni's fitted energy and solid Br₂.", "Our list of phases has no other structure of this formula, so none was compared.", "Its gap is called direct or indirect in the zone of the magnetic cell, which is twice as large as the crystal's primitive cell and folds its bands.", "In our tests on five chlorides and bromides, the gap in r²SCAN with a U was up to 1.5 eV too narrow.", "r²SCAN+U+rVV10 can choose the wrong magnetic order, or give one to a crystal that really has none."], "caution": "Some of these results are doubtful; see the notes after them.", "structure": {"cell": {"a": 6.886, "b": 7.003, "c": 7.169, "alpha": 61.77, "beta": 89.78, "gamma": 62.52}, "sites": [["Na", "1a", 0, 0, 0], ["Na", "1a", 0.4872, 0.0208, 0.4845], ["Ag", "1a", 0.2886, 0.4259, 0.8907], ["Ni", "1a", 0.795, 0.4161, 0.3974], ["Br", "1a", 0.0447, 0.2936, 0.1564], ["Br", "1a", 0.1578, 0.293, 0.6515], ["Br", "1a", 0.432, 0.5274, 0.155], ["Br", "1a", 0.565, 0.5178, 0.6584], ["Br", "1a", 0.68, 0.8673, 0.1754], ["Br", "1a", 0.9078, 0.9615, 0.6245]], "relaxed_in": "r²SCAN+U+rVV10 (U = 2.4 eV on Ni)", "before_relaxation": {"source": "a calculated one from the Alexandria database", "space_group": "R3", "cell": {"a": 7.135, "c": 18.208}, "sites": [["Na", "3a", 0, 0, 0], ["Na", "3a", 0, 0, 0.4921], ["Ag", "3a", 0, 0, 0.203], ["Ni", "3a", 0, 0, 0.6997], ["Br", "9b", 0.0186, 0.4089, 0.4445], ["Br", "9b", 0.0757, 0.7157, 0.2856]]}}, "values": {"formation_energy_eV_per_atom": -0.941, "energy_above_hull_meV_per_atom": 71, "band_gap_eV": 0.28, "gap_is_direct": false, "least_direct_gap_eV": 0.37, "density_g_per_cm3": 4.42, "volume_Å3_per_atom": 25.99, "magnetic_order": "antiferromagnetic", "kind_of_order_is_decided_in_this_method": true, "net_moment_μB_per_formula_unit": 0.0, "dimensions_of_bonding": 3, "is_polar": true, "nearest_neighbours_Å": {"Ni–Br": 2.47, "Ag–Br": 2.63, "Na–Br": 2.84}, "neighbours": {"Na1 and Na2": "6 Br at 2.84 to 3.12 Å [NaBr₆ octahedron, angles 73 to 112°]", "Ag": "6 Br at 2.63 to 3.08 Å [AgBr₆ octahedron, uneven bonds, angles 87 to 93°]", "Ni": "6 Br at 2.47 to 2.62 Å [NiBr₆ octahedron, angles 87 to 94°]", "Br1, Br2, Br3 and Br4": "1 Ni at 2.59 to 2.62 Å, 1 Ag at 2.63 to 2.66 Å and 2 Na at 2.89 to 3.12 Å", "Br5 and Br6": "1 Ni at 2.47 to 2.49 Å, 2 Na at 2.84 to 2.96 Å and 1 Ag at 2.96 to 3.08 Å"}, "shortest_distances_of_other_pairs_Å": {"Na–Ag": 3.62, "Na–Ni": 3.67}, "lowest_mixture_of_other_formulas": [{"formula": "NaBr", "space_group": "Fm-3m", "share_of_atoms": 0.4, "formation_energy_eV_per_atom": -1.8, "structure_is_from": "the Materials Project"}, {"formula": "NiBr2", "space_group": "R-3m", "share_of_atoms": 0.3, "formation_energy_eV_per_atom": -0.666, "structure_is_from": "the Materials Project"}, {"formula": "Ag3Br4", "space_group": "C2/m", "share_of_atoms": 0.233, "formation_energy_eV_per_atom": -0.397, "structure_is_by_analogy": true}, {"formula": "Br2", "share_of_atoms": 0.067}], "energy_above_that_mixture_meV_per_atom": 71}, "notes_on_the_results": {"notes": ["The crystal's relaxation began in space group R3 with 10 atoms in the primitive cell, and didn't keep that symmetry.", "Through its 6 Br, Na1 shares a face with 1 Ni, edges with 3 Ag, and corners with 6 Na (Na–Br–Na 114 to 127°) and 3 Ni. Through its 6 Br, Na2 shares a face with 1 Ag, edges with 3 Ni, and corners with 6 Na (Na–Br–Na 114 to 127°) and 3 Ag. Through its 6 Br, Ag shares a face with 1 Na, edges with 3 Na, and corners with 3 Na and 6 Ni. Through its 6 Br, Ni shares a face with 1 Na, edges with 3 Na, and corners with 3 Na and 6 Ag.", "Against the structure on which the magnetic orders were first compared, the lowest one's relaxation strains the crystal by up to 5.0% and shifts atoms by up to 0.14 Å.", "Occupations of the d shells' natural orbitals, out of 1 for each spin, with U = 2.4 eV on Ni: Ni, majority 1.00 × 3, 0.99, 0.98 and minority 1.00 × 3, 0.24, 0.18.", "The electrons with a U may settle in several states, and this is the lowest that a search found in this cell."]}, "run_times": {"relaxation_and_ground_state": ["The learned potential PET-OMat, first guess at the structure, which DFT may not use (10 atoms): 7 s on 4 vCPUs (Intel Xeon).", "r²SCAN+U+rVV10 single point, 4 runs (10 atoms): from 21 s (5×5×5 k-mesh, light settings) to 34 s (50 k-points, spin-polarised) on 4 vCPUs (Intel Xeon), summing to 1.7 min.", "r²SCAN+U+rVV10 single point, 45 runs: from 5 s (10 atoms, 128 k-points, spin-polarised, light settings) to 2.9 min (20 atoms, 196 k-points, spin-polarised) on 16 vCPUs, summing to 25 min.", "r²SCAN+U+rVV10 search for the lowest filling of the orbitals, 3 runs (spin-polarised, light settings): from 31 s (10 atoms, 12 k-points) to 83 s (20 atoms, 6 k-points) on 4 vCPUs (Intel Xeon), summing to 2.7 min.", "r²SCAN+U+rVV10 relaxation, 4 runs (spin-polarised): from 23 s (10 atoms, 162 k-points, 5 steps) to 3.9 min (20 atoms, 80 k-points, 10 steps) on 16 vCPUs (Intel Xeon), summing to 8.7 min.", "r²SCAN+U+rVV10 single point with band energies, 3 runs (20 atoms, 90 k-points, spin-polarised): from 74 s (bands at 30 k-points) to 3.0 min (bands at 146 k-points) on 16 vCPUs (Intel Xeon), summing to 5.6 min.", "Together these used 11 vCPU-hours."]}}